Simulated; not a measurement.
{"formula": "CaRu2Ge2", "space_group": "I4/mmm", "property": "plasma frequency and Fermi velocity", "method": {"name": "r²SCAN", "program": "The DFT code and BoltzTraP2 26.3.1", "known_error": "In our tests on 28 metals, its plasma frequencies missed the measured ones by 13% in the median and were mostly too high, most of all in the magnets Fe and FeSn, at 1.7 and 2.6 times the measured."}, "notes": ["BoltzTraP2 interpolated the bands from 556 irreducible k-points. The sums over the Fermi surface are at 300 K, without spin–orbit coupling. The plasma frequency is Drude's, unscreened. All electrons are taken to have one mean free path λ, which isn't calculated. Correlations that make electrons heavier are left out."], "caution": "The crystal's structure or ground state is in some doubt; see the notes after the results.", "values": {"plasma_frequency_eV": 2.96, "rms_fermi_velocity_1e5_m_per_s": 4.13, "resistivity_times_mean_free_path_1e-16_ohm_m2": 24.1, "lowest_plasma_frequency_eV": 2.17, "highest_plasma_frequency_eV": 3.28, "resistivity_times_mean_free_path_along_best_axis_1e-16_ohm_m2": 19.9, "resistivity_times_mean_free_path_along_worst_axis_1e-16_ohm_m2": 42.1}, "structure": {"cell": {"a": 4.259, "c": 9.948}, "sites": [["Ca", "2a", 0, 0, 0], ["Ru", "4d", 0, 0.5, 0.25], ["Ge", "4e", 0, 0, 0.3662]], "relaxed_in": "r²SCAN", "starting_structure": "a calculated one from the Materials Project"}, "ground_state": {"method": "r²SCAN", "program": "dft", "energy_above_hull_meV_per_atom": 0, "magnetic_order": "none"}, "notes_on_the_results": {"notes": ["The plasma frequency is 3.28 eV in the ab plane and 2.17 along c, with a root mean square of 2.96.", "The resistivity times λ is 19.9 × 10⁻¹⁶ Ω m² in the ab plane and 42.1 along c, with a harmonic mean of 24.1.", "The remaining notes are on the crystal's structure and ground state.", "Learned potentials relaxed some other structures of this formula and put them higher, and DFT didn't calculate them, so one may still be lower."]}, "run_times": {"this_property": ["r²SCAN single point with band energies, 4 runs (5 atoms, 512 k-points): from 9 s (bands at 89 k-points) to 14 s (bands at 320 k-points) on 4 vCPUs (AMD EPYC), summing to 46 s.", "r²SCAN single point with band energies (5 atoms, 512 k-points, bands at 556 k-points): 12 s on 16 vCPUs (Intel Xeon).", "BoltzTraP2, band interpolation and Boltzmann transport, 3 runs (5 atoms, 5 bands): from 5 s (89 irreducible k-points) to 5 s (556 irreducible k-points) on 4 vCPUs (AMD EPYC), summing to 15 s.", "Together these used 7.3 vCPU-minutes."]}}